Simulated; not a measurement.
{"formula": "YMn2C2", "space_group": "Fddd", "property": "magnetic moments under pressure", "method": {"name": "r²SCAN, from cells of slightly less and more volume with the shape and atoms relaxed, at 0 K", "program": "dft", "known_error": "In our tests of r²SCAN on three strongly magnetic metals, the net moment's fall with pressure was within 12% of the measured one in two of them, but three times too small in YFe₂, and in 29 crystals whose d ln m/d ln V was 1 or more, another meta-GGA found no magnetic order in half, and typically differed by a factor of two in the rest."}, "notes": ["r²SCAN can give V, Cr or Mn moments that are too large, or that the real metal lacks, and may then make it far too soft. In one test, on ten metals in which a third or more of the atoms were of those elements and had at least 1 μB, three bulk moduli were 24 to 43% below the measured ones, and the rest within 18%.", "The remaining notes are on the crystal's structure and ground state.", "r²SCAN can give a metal moments that are too large, or that the real one lacks, and can choose the wrong order."], "values": {"log_moment_slope_with_log_volume": 3.6, "hydrostatic_bulk_modulus_GPa": 134}, "structure": {"origin_choice": 2, "cell": {"a": 6.29, "b": 8.584, "c": 8.828}, "sites": [["Y", "8a", 0.125, 0.125, 0.125], ["Mn", "16g", 0.125, 0.125, 0.49], ["C", "16f", 0.125, 0.426, 0.125]], "relaxed_in": "r²SCAN", "starting_structure": "a calculated one from the Open Quantum Materials Database"}, "ground_state": {"method": "r²SCAN", "program": "dft", "energy_above_hull_meV_per_atom": 69, "magnetic_order": "antiferromagnetic"}, "notes_on_the_results": {"notes": ["With 2% less and more volume (steps of 0.02 in ln V), and the shape and atoms relaxed, in the same magnetic order, the pressure changes by +2.82 and −2.54 GPa, which is a bulk modulus of 134 GPa. Each 1% of volume changes a by 0.38%, b by 0.35% and c by 0.26%.", "The integral of the spin density's size, which is 0.96 μB per atom, changes by −7.37% when squeezed and by +7.02% when stretched, so d ln m/d ln V is 3.60."]}, "run_times": {"this_property": ["r²SCAN relaxation in a fixed cell, 6 runs (10 atoms, 720 k-points, spin-polarised): from 26 s (1 step) to 59 s (4 steps) on 16 vCPUs (AMD EPYC), summing to 4.0 min."]}}